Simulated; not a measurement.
{"step": "CHCHCHC* + O* → CCHCHC* + OH*", "face": "Pt(111)", "about": "Part of a network of reactions for the thermal atomic layer deposition of Pt on itself. The slab was cut from the crystal at rev-vdW-DF2's lattice (a = 3.954 Å), and is 6.8 Å thick, with its lowest 50% of atoms held. In rev-vdW-DF2's tests of this slab with Cl, CO and an adatom, a finer k-mesh than the energies' moved an energy of adsorption by up to 0.02 eV (1.5%), a wider cell (where the site was the same) by 0.03 eV (1.7%), and more held layers by 0.04 eV (2.7%), where the percentages are of those energies' mean size.", "method": "Plane-wave PAW DFT in our DFT code. rev-vdW-DF2 made the structures and vibrations, from starts that learned potentials proposed, and r²SCAN+rVV10, optB88-vdW and RPBE are single points on those structures. optB88-vdW is close kin to rev-vdW-DF2, so their agreement shows little, and RPBE has no dispersion, so it binds large fragments too weakly. A star marks what is adsorbed. Each fragment is alone in its cell on a clean face, where a film that grows is crowded and rough. Energies are electronic, with no zero-point energy unless they say so. The slab is Pt76, with its lowest 38 atoms held, in a cell of 1.29 nm² by 25 Å, with a dipole correction. Its k-mesh is 2×2 shifted for structures and 3×3 shifted for energies, which are extrapolated from a Gaussian smearing of 0.2 eV. Each energy had a search for lower electronic states. rev-vdW-DF2's also tested for a magnet, and the other methods have spin only where it found one. Wavenumbers are with the slab held still, so by the reduced mass the stretch of a bond to one of its atoms is too low, by up to about half where that atom is much the lighter. Reactants and products are each at their lowest found, and apart, from runs that aren't among those timed here. Atoms count as bonded within 1.22 times the sum of their covalent radii plus 0.1 Å, and hollows of different stacking aren't told apart.", "search": "The learned potential PET-MAD began 18 scans and 40 guesses with the bonds half made, and refined the lowest, which it also tried at 24 other places. Another learned potential climbed from 32 copies of the lowest tops. DFT tried 4 of the lowest paths, and a lower one may exist. Moves between sites and conformers are taken to be faster than the step. One calculator jumped between all these structures, which is the likely cause of any warning on its trajectory's energy.", "known_errors": ["Against 15 barriers of small molecules on Ru, Rh, Ir and NiAl, derived from measurements (three are those of functionals that match molecular beams, one of them RPBE), the mean absolute error was 0.41 eV (46% of the mean size) in rev-vdW-DF2, 0.50 (55%) in r²SCAN+rVV10, 0.35 (39%) in optB88-vdW and 0.16 (18%) in RPBE. On average rev-vdW-DF2 put the 7 from the gas 0.56 eV (77%) too low, the 5 splittings on the surface 0.29 eV (31%) too low and the 3 recombinations 0.28 eV (22%) too high. In rev-vdW-DF2, 29 differences between them of over 0.2 eV (0.87 on average) were 58% off, and 86% had the right sign. So rev-vdW-DF2 missed our pass mark (0.2 eV and 25%, with differences under 50% off and 85% right in sign). RPBE met it. Trends between faces are barely tested. No measured case had a halogen, a precursor or a large ligand, or was on Mo or a silicide.", "A random 162 steps were searched again on PET-MAD alone, about three times as hard and from another seed. In rev-vdW-DF2 its top was over 0.1 eV lower (about 14% of a typical barrier) in 24, and that much higher in 11. Only 10 of the lower ones were converged saddles that lead to the products, and those were at most 0.5 eV lower.", "As a test of the program alone, VASP made r²SCAN+rVV10 single points on the same structures for 1099 steps of smaller fragments without spin. Its barriers differed from our DFT code's by a mean 0.004 eV (0.6% of their mean size), and by at most 0.03."], "outcome": "The top is a saddle that was converged on DFT's forces, with a negative curvature along its mode. DFT relaxations from its two sides gave the structures before and after it. Those could stop at 0.05 eV/Å, so either may be a shelf and no true minimum.", "top_above_the_reactants_eV": {"rev-vdW-DF2": 1.37, "r²SCAN+rVV10": 1.42, "optB88-vdW": 1.53, "RPBE": 1.58, "range": "0.21 eV, 14% of their mean size (0.16 eV without RPBE)"}, "reaction_energy_eV": {"rev-vdW-DF2": -0.14, "r²SCAN+rVV10": -0.24, "optB88-vdW": 0.02, "RPBE": 0.0, "range": "0.26 eV, of values near zero (0.26 eV without RPBE)", "signs": "too near zero to tell"}, "rates": {"about": "By transition-state theory, at kT/h over the highest in free energy of the top and the two sides, with no tunnelling, diffusion or count of equivalent paths. Where two fragments meet, a constant is per site, and is to be multiplied by both coverages. The adsorbate's atoms vibrate harmonically on a rigid slab, with imaginary modes and those under 50 cm⁻¹ raised to that, which understates the entropy of what is loosely bound.", "°C": [200, 300, 400], "forward": {"rev-vdW-DF2_zero_point_change_to_the_top_eV": -0.17, "rev-vdW-DF2_prefactor_over_the_top_at_300_°C_per_s": "4.8e+12", "log10_rate_constant_per_s": {"rev-vdW-DF2": [-0.1, 2.2, 3.8], "r²SCAN+rVV10": [-0.7, 1.7, 3.3], "optB88-vdW": [-1.9, 0.7, 2.5], "RPBE": [-2.3, 0.3, 2.2], "range": [2.2, 1.9, 1.6], "range_without_RPBE": [1.8, 1.5, 1.3]}}, "backward": {"rev-vdW-DF2_zero_point_change_to_the_top_eV": -0.16, "rev-vdW-DF2_prefactor_over_the_top_at_300_°C_per_s": "5.8e+12", "log10_rate_constant_per_s": {"rev-vdW-DF2": [-1.7, 0.9, 2.7], "r²SCAN+rVV10": [-3.3, -0.5, 1.5], "optB88-vdW": [-1.7, 0.9, 2.7], "RPBE": [-2.3, 0.3, 2.2], "range": [1.6, 1.4, 1.2], "range_without_RPBE": [1.6, 1.4, 1.2]}}}, "in_rev-vdW-DF2": {"apart": {"CHCHCHC*": "C to 3 Pt; C to 1 Pt (×2)", "O*": "O to 3 Pt", "CCHCHC*": "C to 3 Pt (×2); C to 1 Pt (×2)", "OH*": "O to 2 Pt"}, "along_the_path": {"before": {"eV_against_the_top_on_the_structures_mesh": -1.11, "parting_C6–H7_Å": 1.1, "forming_H7–O8_Å": 2.39, "bonded": "C to 3 Pt; C to 1 Pt (×2); C to 2 Pt; O to 3 Pt"}, "top": {"eV_against_the_top_on_the_structures_mesh": 0.0, "parting_C6–H7_Å": 1.38, "forming_H7–O8_Å": 1.33, "bonded": "C to 3 Pt; C to 1 Pt (×2); C to 2 Pt; O to 2 Pt"}, "after": {"eV_against_the_top_on_the_structures_mesh": -1.34, "parting_C6–H7_Å": 2.9, "forming_H7–O8_Å": 0.98, "bonded": "C to 3 Pt (×2); C to 1 Pt (×2); O to 2 Pt"}}, "at_the_top": {"bonds_to_the_slab_Å": {"C1–Pt(s)": [1.97, 2.02, 2.09], "C2–Pt(s)": [2.28], "C4–Pt(s)": [2.22], "C6–Pt(s)": [2.04, 2.05], "O8–Pt(s)": [2.0, 2.14]}, "own_bonds_Å": {"C1–C2": 1.43, "C2–H3": 1.09, "C2–C4": 1.49, "C4–H5": 1.1, "C4–C6": 1.46, "C6–H7": 1.38}, "bader_charge_e": -0.83, "bader_charges_e": {"C1": -0.25, "C2": -0.02, "H3": 0.1, "C4": -0.04, "H5": 0.08, "C6": -0.31, "H7": 0.4, "O8": -0.78}, "work_function_eV": {"clean": 5.95, "with_it": 5.44}, "d_band_centre_of_the_bonded_atoms_when_clean_eV": -2.18, "largest_move_of_a_slab_atom_Å": 0.29, "wavenumbers_cm-1": "1648i 180 272 280 332 386 403 447 469 477 504 588 744 774 864 945 1033 1073 1137 1222 1309 1322 3026 3068", "structure_Å": "C1 0.00 0.00 1.11; C2 -0.01 1.09 2.03; H3 -0.72 1.19 2.85; C4 1.24 1.90 2.01; H5 1.39 2.61 2.84; C6 2.39 1.25 1.39; H7 3.61 0.71 1.75; O8 4.73 0.04 1.50; Pt(s) -0.81 -1.55 0.21; Pt(s) -1.16 1.41 0.09; Pt(s) 1.67 -0.06 -0.02; Pt(s) 1.03 3.08 0.15; Pt(s) 3.59 2.07 -0.03; Pt(s) 6.23 0.71 0.12; Pt(s) 4.11 -1.20 0.06"}}, "run_times": ["a search for a fragment's poses with the learned potential PET-MAD (83 atoms): 523 s on 16 vCPUs (Intel Xeon).", "a search for a step's saddles with the learned potential PET-MAD (84 atoms): 604 s on 16 vCPUs (AMD EPYC).", "rev-vdW-DF2 search for a saddle and its ends in our DFT code, with the learned potential PET-MAD choosing the steps, 2 runs (84 atoms): 757 to 1,323 s each on 16 vCPUs (AMD EPYC).", "rev-vdW-DF2 relaxation of a slab in our DFT code (76 atoms): 85 s on 16 vCPUs (Intel Xeon).", "rev-vdW-DF2 single point on a slab in our DFT code, with a search for lower electronic states, 3 runs (76 to 84 atoms): 26 to 1,630 s each on 16 vCPUs (AMD EPYC, Intel Xeon).", "r²SCAN+rVV10 single point on a slab in our DFT code, with a search for lower electronic states, 2 runs (76 to 84 atoms): 201 to 471 s each on 16 vCPUs (AMD EPYC, Intel Xeon).", "optB88-vdW single point on a slab in our DFT code, with a search for lower electronic states, 2 runs (76 to 84 atoms): 106 to 115 s each on 16 vCPUs (AMD EPYC).", "RPBE single point on a slab in our DFT code, with a search for lower electronic states, 2 runs (76 to 84 atoms): 84 to 88 s each on 16 vCPUs (AMD EPYC, Intel Xeon).", "searches for saddles and their ends with a learned potential, and not DFT (84 atoms): 11 s on one shared H100.", "rev-vdW-DF2 force constants of an adsorbate by finite differences in our DFT code, 2 runs (84 atoms): 707 to 779 s each on 16 vCPUs (AMD EPYC, Intel Xeon)."]}